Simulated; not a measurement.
{"formula": "K2Te", "space_group": "Fm-3m", "property": "the gap in a hybrid whose exact exchange follows the crystal's screening at every distance", "method": {"name": "a range-separated dielectric-dependent hybrid, starting from the crystal as relaxed in r²SCAN+rVV10", "program": "dft", "run_in": "DD-RSH-CAM with spin–orbit coupling", "in_general": "DD-RSH-CAM (Chen et al., 2018, Phys. Rev. Materials 2, 073803) has full exact exchange at short range, and at long range a share 1/ε∞, by r²SCAN. Elements beyond Ni bring spin–orbit coupling, except beside some lanthanides. Zero-point motion is omitted. On 37 semiconductors without O or Cu, at measured cells, its mean error was 0.16 eV, and plain HSE06's 0.22. Many oxides' gaps are 0.5 to 1 eV too wide. The DFT code gives the permittivity, the screening and the levels. Our own scripts fit the range, and find the band edges, taking levels between the k-mesh's points from a like hybrid of shorter range."}, "notes": ["The share at long range is the inverse of the electronic permittivity, which by perturbation theory in r²SCAN is 3.24."], "structure": {"cell": {"a": 8.12}, "sites": [["K", "8c", 0.25, 0.25, 0.25], ["Te", "4a", 0, 0, 0]], "relaxed_in": "r²SCAN+rVV10", "starting_structure": "a measured one from the Crystallography Open Database"}, "values": {"band_gap_by_DD-RSH-CAM_in_eV": 4.0, "excess_of_the_least_direct_gap_over_the_band_gap_by_DD-RSH-CAM_in_eV": 0.05, "electronic_permittivity_by_r²SCAN": 3.24, "inverse_range_of_the_screening_in_Å⁻¹": 1.05}, "notes_on_the_results": {"notes": ["The DFT code calculated the crystal as relaxed in r²SCAN+rVV10, with no atom moved, and made its orbitals self-consistent in the dielectric-dependent hybrid DD-RSH-CAM. Here its share of exact exchange falls from 100% at short range to 30.9% at long range, and the rest is PBE's. The share is half way down when two electrons are 0.45 Å apart.", "The inverse range, μ = 1.05 Å⁻¹, is fitted to the screening, as calculated at 536 wavevectors in the random-phase approximation on r²SCAN's bands.", "Band gap in DD-RSH-CAM, with spin–orbit coupling: 4.00 eV, indirect, from L to Γ. The least direct gap is 4.05 eV, at Γ. Without the coupling the band gap is 4.23 eV."]}, "run_times": {"this_calculation": ["r²SCAN DFPT permittivity and Born charges with their ground state (3 atoms, 5×5×5 k-mesh, 5×5×5 k-mesh for the density and further k-points of its own for the field's response): 7 s on 4 vCPUs (AMD EPYC).", "RPA@r²SCAN dielectric matrix at one q-point with its ground state (3 atoms, 4 k-points, 1,201 empty bands, 150 eV screening cutoff): 8 s on 16 vCPUs (Intel Xeon).", "DD-RSH-CAM single point (3 atoms, 4×4×4 k-mesh): 6 s on 16 vCPUs (AMD EPYC).", "DD-RSH-CAM's screened stand-in single point with band energies (3 atoms, 4×4×4 k-mesh, bands at 1 k-point): 6 s on 16 vCPUs (AMD EPYC).", "r²SCAN+SOC single point with band energies (3 atoms, 4×4×4 k-mesh, with a search for the band edges over many further k-points): 3 s on 16 vCPUs (AMD EPYC).", "DD-RSH-CAM+SOC single point (3 atoms, 4×4×4 k-mesh): 50 s on 16 vCPUs (AMD EPYC).", "Together these used 20 vCPU-minutes."]}}